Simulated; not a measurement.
{"formula": "NaPaBrCl4", "space_group": "C2/m", "property": "refractive index and optical absorption", "method": {"name": "r²SCAN+rVV10 by independent particles, moved to HSE06's gap, without excitons, local fields, phonons or spin–orbit coupling", "program": "dft", "known_error": "We have no test on magnets, and in our tests on 54 other crystals with direct gaps over 1.2 eV, it missed the refractive index measured below the gap by 3% on average."}, "notes": ["Spin–orbit coupling, which is left out, splits a partly filled f shell, and may change the gap and this spectrum markedly.", "The onsets share the error of HSE06's gap. We have no test on such magnets, and in our tests on four magnetic dioxides of actinides HSE06 missed the measured gap by 0.3 eV on average.", "The remaining notes are on the crystal's structure and ground state.", "Few compounds of Pa have been made, so a missing competing phase is likelier than usual.", "A partly filled 5f shell has several states in r²SCAN, and a calculation can end in one that is up to 0.1 eV per atom above the lowest, with another gap and another ranking of the magnetic orders.", "r²SCAN puts the filled 5f levels of protactinium too high and the empty ones too low, so the real gap may be much wider than r²SCAN's, as it was by 1.5 to 2 eV in our tests of three dioxides.", "With spin–orbit coupling a gap in r²SCAN+rVV10 is usually too narrow, so it needn't be nearer the real one than the gap without.", "r²SCAN+rVV10 can choose the wrong magnetic order, or give one to a crystal that really has none."], "caution": "Some of these results are doubtful; see the notes after them.", "values": {"refractive_index_at_long_wavelengths": 1.66, "electronic_permittivity": 2.75, "refractive_index_at_589_nm": 1.68, "refractive_index_at_589_nm_by_polarisation": {"at 27° from a": 1.66, "along b": 1.68, "at 43° from c": 1.7}, "birefringence_at_long_wavelengths": 0.039, "birefringence_at_589_nm": 0.043, "abbe_number": 38, "onset_of_direct_absorption_at_1_per_μm_eV": 4.44, "onset_above_band_gap_eV": 1.39, "onset_of_direct_absorption_at_10_per_μm_eV": 6.14, "direct_absorption_at_589_nm_per_μm": 0, "efficiency_of_an_ideal_solar_cell_0.5_μm_thick_by_direct_absorption_percent": 0.4}, "structure": {"cell": {"a": 12.119, "b": 8.846, "c": 9.034, "beta": 106.12}, "sites": [["Na", "4i", 0.118, 0, 0.3803], ["Pa", "4i", 0.3473, 0, 0.801], ["Br", "4i", 0.4046, 0, 0.1352], ["Cl", "4i", 0.1189, 0, 0.6947], ["Cl", "4i", 0.3512, 0, 0.5157], ["Cl", "8j", 0.1449, 0.2072, 0.1734]], "relaxed_in": "r²SCAN+rVV10", "starting_structure": "a calculated one from the Alexandria database"}, "ground_state": {"method": "r²SCAN+rVV10", "program": "dft", "energy_above_hull_meV_per_atom": 78, "magnetic_order": "antiferromagnetic", "kind_of_order_is_decided_in_this_method": false}, "notes_on_the_results": {"notes": ["Every transition is moved up by 1.98 eV, which makes the least direct gap 3.05 eV, as in HSE06. That is also its band gap.", "The transition across r²SCAN+rVV10's least direct gap, at Γ, is forbidden or nearly so: its Kane energy 2|p|²/m is under 0.01 eV. No transition at that point up to 3.0 eV higher has a mean Kane energy of 1 eV.", "Direct absorption that is under 1 per μm, but can still matter in a thick piece, begins at the least direct gap of 3.05 eV.", "Some polarisation reaches 1 per μm at 3.05 eV, and each has done so by 4.86 eV. But they don't all reach it at once until 6.02 eV.", "Up to 10 eV, the mean ε₂, smoothed by 0.1 eV, has peaks of 0.32 at 5.0 eV, 1.7 at 6.9 eV and 3.8 at 8.6 eV.", "Sunlight (AM1.5G) offers 1.6 mA/cm² above the band gap of 3.05 eV, of which a film 500 nm thick on a mirror, with no reflection at its front, absorbs 0.2. With only the radiative loss of a perfect absorber with that gap, a film's efficiency would be 0.4%. That is as uncertain as the absorption near the edge.", "The shift exceeds the gap that it corrects, so the strength of the absorption near the edge is uncertain. Where that absorption is strong, the index is uncertain too, even at long wavelengths. In a magnet one shift for all transitions is crude, and those within an ion's own shell, which colour many such crystals, are missing. With Pa, spin–orbit coupling could lower the edge by anything from almost nothing to about 1.2 eV, and no value from this spectrum is corrected for that. If p, d or f levels of Pa form a band edge, spin–orbit coupling mixes them, which can brighten a weak or forbidden transition, though not one that parity forbids, and can shrink the spread between polarisations. r²SCAN+rVV10 misplaces the f levels of Pa, so the transitions from or to them are unreliable.", "The remaining notes are on the crystal's structure and ground state.", "The crystal's relaxation moved far from the starting structure.", "The ground state's moments on protactinium are the spins alone, without the orbital moments that spin–orbit coupling brings. The real moments on protactinium, and their order, may be quite different, or they may vanish.", "The magnetic order is undecided, since the lowest states are too close to rank with confidence.", "The gap depends on the order: in r²SCAN+rVV10 and on the same k-points, another state, with a net moment of 1.0 μB per formula unit, has a gap that is 0.20 eV narrower."]}, "run_times": {"this_property": ["HSE06 single point with band energies, 2 runs (14 atoms, 18 k-points, bands at 4 k-points, spin-polarised): 5.7 to 9.0 min each on 16 vCPUs (Intel Xeon).", "PBEsol+U single point, 2 runs (14 atoms, 9 k-points, spin-polarised): 32 to 41 s each on 4 vCPUs (Intel Xeon).", "PBEsol+U search for the lowest filling of the orbitals (14 atoms, 9 k-points, spin-polarised, light settings): 62 s on 4 vCPUs (Intel Xeon).", "r²SCAN+rVV10 single point with independent-particle optics, 2 runs (14 atoms, 84 k-points, spin-polarised): 58 s (1 k-point for the optics, 48 empty bands) and 11 min (104 empty bands, k·p interpolation between the k-points) on 16 vCPUs (AMD EPYC).", "Together these used 7.4 vCPU-hours."]}}